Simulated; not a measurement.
{"step": "MoF5* + Si* → MoF4* + SiF*", "face": "Mo(110)", "about": "Part of a network of reactions for the thermal atomic layer deposition of Mo on itself. The slab was cut from the crystal at rev-vdW-DF2's lattice (a = 3.149 Å), and is 6.7 Å thick, with its lowest 50% of atoms held. In rev-vdW-DF2's tests of this slab with Cl, CO and an adatom, a finer k-mesh than the energies' moved an energy of adsorption by up to 0.03 eV (1.5%), a wider cell (where the site was the same) by 0.02 eV (0.8%), and more held layers by 0.02 eV (0.9%), where the percentages are of those energies' mean size. ", "method": "Plane-wave PAW DFT in our DFT code. rev-vdW-DF2 made the structures and vibrations, from starts that learned potentials proposed, and r²SCAN+rVV10, optB88-vdW and RPBE are single points on those structures. optB88-vdW is close kin to rev-vdW-DF2, so their agreement shows little, and RPBE has no dispersion, so it binds large fragments too weakly. A star marks what is adsorbed. Each fragment is alone in its cell on a clean face, where a film that grows is crowded and rough. Energies are electronic, with no zero-point energy unless they say so. The slab is Mo64, with its lowest 32 atoms held, in a cell of 1.12 nm² by 25 Å, with a dipole correction. Its k-mesh is 2×2 shifted for structures and 3×3 for energies, which are extrapolated from a Gaussian smearing of 0.2 eV. Each energy had a search for lower electronic states. rev-vdW-DF2's also tested for a magnet, and the other methods have spin only where it found one. Wavenumbers are with the slab held still, so by the reduced mass the stretch of a bond to one of its atoms is too low, by up to about half where that atom is much the lighter. Reactants and products are each at their lowest found, and apart, from runs that aren't among those timed here. For a metal complex that any cycle doses, a whole silane, H2, O2, O3 and N2O, that is only among the forms in which it lands from the gas. Atoms count as bonded within 1.22 times the sum of their covalent radii plus 0.1 Å, and hollows of different stacking aren't told apart.", "search": "The learned potential PET-MAD began 18 scans and 40 guesses with the bonds half made, and refined the lowest, which it also tried at 24 other places. Another learned potential climbed from 32 copies of the lowest tops. DFT tried 2 of the lowest paths, and a lower one may exist. Moves between sites and conformers are taken to be faster than the step. One calculator jumped between all these structures, which is the likely cause of any warning on its trajectory's energy.", "known_errors": ["Against 15 barriers of small molecules on Ru, Rh, Ir and NiAl, derived from measurements (three are those of functionals that match molecular beams, one of them RPBE), the mean absolute error was 0.41 eV (46% of the mean size) in rev-vdW-DF2, 0.50 (55%) in r²SCAN+rVV10, 0.35 (39%) in optB88-vdW and 0.16 (18%) in RPBE. On average rev-vdW-DF2 put the 7 from the gas 0.56 eV (77%) too low, the 5 splittings on the surface 0.29 eV (31%) too low and the 3 recombinations 0.28 eV (22%) too high. In rev-vdW-DF2, 29 differences between them of over 0.2 eV (0.87 on average) were 58% off, and 86% had the right sign. So rev-vdW-DF2 missed our pass mark (0.2 eV and 25%, with differences under 50% off and 85% right in sign). RPBE met it. Trends between faces are barely tested. No measured case had a halogen, a precursor or a large ligand, or was on Mo or a silicide.", "In all 26 whole reactions that were checked against tabulated enthalpies (of metal halides, carbonyls and RuO₄), all four methods put the way from the gaseous precursor to the film too far uphill, by a mean 1.6 to 1.9 eV a molecule (47% to 57% of the mean size). Their spread doesn't show this error, and how it's shared among the steps is unknown.", "A random 162 steps were searched again on PET-MAD alone, about three times as hard and from another seed. In rev-vdW-DF2 its top was over 0.1 eV lower (about 14% of a typical barrier) in 24, and that much higher in 11. Only 10 of the lower ones were converged saddles that lead to the products, and those were at most 0.5 eV lower.", "As a test of the program alone, VASP made r²SCAN+rVV10 single points on the same structures for 1099 steps of smaller fragments without spin. Its barriers differed from our DFT code's by a mean 0.004 eV (0.6% of their mean size), and by at most 0.03."], "outcome": "The top is a saddle that was converged on DFT's forces, with a negative curvature along its mode. DFT relaxations from its two sides gave the structures before and after it. Those could stop at 0.05 eV/Å, so either may be a shelf and no true minimum.", "top_above_the_reactants_eV": {"rev-vdW-DF2": 0.74, "r²SCAN+rVV10": 0.83, "optB88-vdW": 0.73, "RPBE": 0.75, "range": "0.10 eV, 13% of their mean size (0.10 eV without RPBE)"}, "reaction_energy_eV": {"rev-vdW-DF2": -0.85, "r²SCAN+rVV10": -0.77, "optB88-vdW": -0.82, "RPBE": -0.89, "range": "0.12 eV, 14% of their mean size (0.08 eV without RPBE)", "signs": "agree"}, "rates": {"about": "By transition-state theory, at kT/h over the highest in free energy of the top and the two sides, with no tunnelling, diffusion or count of equivalent paths. Where two fragments meet, a constant is per site, and is to be multiplied by both coverages. The adsorbate's atoms vibrate harmonically on a rigid slab, with imaginary modes and those under 50 cm⁻¹ raised to that, which understates the entropy of what is loosely bound.", "°C": [200, 300, 400], "forward": {"rev-vdW-DF2_zero_point_change_to_the_top_eV": -0.03, "rev-vdW-DF2_prefactor_over_the_top_at_300_°C_per_s": "8.0e+12", "log10_rate_constant_per_s": {"rev-vdW-DF2": [5.3, 6.6, 7.6], "r²SCAN+rVV10": [4.3, 5.9, 6.9], "optB88-vdW": [5.4, 6.8, 7.7], "RPBE": [5.1, 6.5, 7.5], "range": [1.1, 0.9, 0.8], "range_without_RPBE": [1.1, 0.9, 0.8]}}, "backward": {"rev-vdW-DF2_zero_point_change_to_the_top_eV": -0.03, "rev-vdW-DF2_prefactor_over_the_top_at_300_°C_per_s": "4.4e+12", "log10_rate_constant_per_s": {"rev-vdW-DF2": [-4.0, -1.1, 1.0], "r²SCAN+rVV10": [-4.0, -1.1, 1.0], "optB88-vdW": [-3.5, -0.7, 1.3], "RPBE": [-4.5, -1.5, 0.6], "range": [1.0, 0.8, 0.7], "range_without_RPBE": [0.5, 0.4, 0.3]}}}, "in_rev-vdW-DF2": {"apart": {"MoF5*": "Mo to 4 Mo; F to 1 Mo (×4)", "Si*": "Si to 4 Mo", "MoF4*": "Mo to 4 Mo; F to 1 Mo (×4)", "SiF*": "Si to 4 Mo"}, "along_the_path": {"before": {"eV_against_the_top_on_the_structures_mesh": -0.46, "parting_Mo1–F6_Å": 2.0, "forming_F6–Si7_Å": 2.89, "bonded": "Mo to 4 Mo; F to 1 Mo (×4); Si to 4 Mo"}, "top": {"eV_against_the_top_on_the_structures_mesh": 0.0, "parting_Mo1–F6_Å": 2.19, "forming_F6–Si7_Å": 1.91, "bonded": "Mo to 4 Mo; F to 1 Mo (×3); Si to 3 Mo"}, "after": {"eV_against_the_top_on_the_structures_mesh": -1.4, "parting_Mo1–F6_Å": 4.87, "forming_F6–Si7_Å": 1.61, "bonded": "Mo to 4 Mo; F to 1 Mo (×3); Si to 4 Mo"}}, "at_the_top": {"bonds_to_the_slab_Å": {"Mo1–Mo(s)": [2.66, 2.66, 2.97, 3.02], "F2–Mo(s)": [2.12], "F3–Mo(s)": [2.14], "F5–Mo(s)": [2.14], "Si7–Mo(s)": [2.48, 2.48, 2.63]}, "own_bonds_Å": {"Mo1–F2": 2.04, "Mo1–F3": 2.04, "Mo1–F4": 1.91, "Mo1–F5": 2.04, "Mo1–F6": 2.19, "F6–Si7": 1.91}, "bader_charge_e": -1.47, "bader_charges_e": {"Mo1": 1.7, "F2": -0.66, "F3": -0.67, "F4": -0.6, "F5": -0.67, "F6": -0.81, "Si7": 0.24}, "work_function_eV": {"clean": 4.84, "with_it": 5.78}, "d_band_centre_of_the_bonded_atoms_when_clean_eV": -0.21, "moment_of_the_cell_μB": 0.83, "largest_move_of_a_slab_atom_Å": 0.15, "wavenumbers_cm-1": "99i 72 81 85 116 128 146 151 180 185 218 228 286 293 302 323 336 438 454 479 599", "structure_Å": "Mo1 0.00 0.00 2.17; F2 1.67 -1.18 2.23; F3 -1.13 -1.69 2.21; F4 0.05 -0.04 4.08; F5 1.22 1.63 2.21; F6 -1.76 1.24 2.61; Si7 -3.19 2.25 1.86; Mo(s) 1.81 -1.28 0.12; Mo(s) 1.01 1.33 0.10; Mo(s) -0.92 -1.40 0.10; Mo(s) -1.66 1.18 0.01; Mo(s) -4.49 1.21 0.03; Mo(s) -2.64 3.83 0.03"}}, "run_times": ["a search for a fragment's poses with the learned potential PET-MAD (70 atoms): 391 s on 16 vCPUs (AMD EPYC).", "a search for a step's saddles with the learned potential PET-MAD (71 atoms): 1,400 s on 16 vCPUs (AMD EPYC).", "rev-vdW-DF2 search for a saddle and its ends in our DFT code, with the learned potential PET-MAD choosing the steps (71 atoms): 1,689 s on 16 vCPUs (AMD EPYC).", "rev-vdW-DF2 relaxation of a slab in our DFT code (64 atoms): 29 s on 16 vCPUs (AMD EPYC).", "rev-vdW-DF2 single point on a slab in our DFT code, with a search for lower electronic states, 3 runs (64 to 71 atoms): 20 to 284 s each on 16 vCPUs (AMD EPYC).", "r²SCAN+rVV10 single point on a slab in our DFT code, with a search for lower electronic states, 2 runs (64 to 71 atoms): 166 to 345 s each on 16 vCPUs (AMD EPYC).", "optB88-vdW single point on a slab in our DFT code, with a search for lower electronic states, 2 runs (64 to 71 atoms): 41 to 275 s each on 16 vCPUs (AMD EPYC).", "RPBE single point on a slab in our DFT code, with a search for lower electronic states, 2 runs (64 to 71 atoms): 45 to 186 s each on 16 vCPUs (AMD EPYC).", "searches for saddles and their ends with a learned potential, and not DFT (71 atoms): 27 s on one shared H100.", "rev-vdW-DF2 force constants of an adsorbate by finite differences in our DFT code, 2 runs (71 atoms): 406 to 750 s each on 16 vCPUs (AMD EPYC)."]}